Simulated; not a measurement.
{"formula": "Cs2KScBr6", "space_group": "Fm-3m", "property": "spin–orbit splittings at the band edges", "method": {"name": "r²SCAN with spin–orbit coupling", "program": "dft", "known_error": "In our tests on 11 semiconductors with no atom heavier than tellurium, r²SCAN's split-off energies were typically 5% under the measured ones (in Carrier and Wei, arXiv:cond-mat/0403409), while its gaps are usually too narrow, and its spin splittings have had only one test against measurement (Sakano et al., arXiv:1205.3005)."}, "notes": ["The bands, and so the gap, were made self-consistent with spin–orbit coupling, with no atom moved.", "The crystal has an inversion, which with time reversal keeps every level twofold, so no band's spins are split.", "The remaining notes are on the crystal's structure and ground state.", "The gap of a halide in r²SCAN+rVV10 is typically 25 to 35% too narrow, by our tests."], "structure": {"cell": {"a": 11.372}, "sites": [["Cs", "8c", 0.25, 0.25, 0.25], ["K", "4a", 0, 0, 0], ["Sc", "4b", 0.5, 0.5, 0.5], ["Br", "24e", 0.2686, 0, 0]], "relaxed_in": "r²SCAN+rVV10", "starting_structure": "a calculated one from the Materials Project"}, "values": {"r²SCAN_gap_without_the_coupling_eV": 3.71, "r²SCAN_gap_with_the_coupling_eV": 3.62, "valence_top_at": "Γ", "conduction_bottom_at": "X", "valence_spin_splitting_meV": 0, "valence_spin_splitting_coefficient_α_eV_Å": 0, "conduction_spin_splitting_meV": 0, "conduction_spin_splitting_coefficient_α_eV_Å": 0}, "ground_state": {"method": "r²SCAN+rVV10", "program": "dft", "energy_above_hull_meV_per_atom": 14, "magnetic_order": "none"}, "notes_on_the_results": {"notes": ["Without the coupling, the valence edge at Γ is a threefold level. With it, the second pair of levels there lies under 1 meV lower than the first, and the third 196 meV lower. The closest fit to one threefold level has a split-off energy of 196 meV. That doesn't count as a value, since without the coupling another level lies only 273 meV beyond it, and may be among those pairs.", "Without the coupling, the conduction edge at X has three levels within 289 meV. With it, the second pair of levels there lies 274 meV higher than the first, and the third 307 meV higher. The closest fit to one threefold level has a split-off energy of 47 meV. That doesn't count as a value, since unrelated levels can fit so small an energy by chance."]}, "run_times": {"this_property": ["r²SCAN single point, 2 runs (10 atoms): 6 s (5×5×5 k-mesh) and 7 s (3×3×3 k-mesh) on 4 vCPUs.", "r²SCAN single point with band energies, 2 runs (10 atoms, 3×3×3 k-mesh): 6 s (bands at 11 k-points) and 12 s (bands at 22 k-points) on 4 vCPUs.", "r²SCAN+SOC single point with band energies (10 atoms, 3×3×3 k-mesh, with a search for the band edges over many further k-points): 11 s on 16 vCPUs (Intel Xeon).", "Together these used 5.0 vCPU-minutes."]}}